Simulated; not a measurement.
{"formula": "Li4Ga3Si3O12Br", "space_group": "P-43n", "property": "orbital make-up of the electronic states", "method": {"name": "r²SCAN, with Löwdin's projections of the states", "program": "our DFT code", "known_error": "In our tests on 61 crystals, our DFT code and VASP agreed within 0.05 eV on a centre and 1 point on a share nine times in ten, but another choice of orbitals often changes a share by 10 to 60% of itself, and typically moves a centre by 0.1 eV, or by 0.3 for an early metal's d and 0.7 for a metal's p."}, "notes": ["Our DFT code projects the states on free atoms' orbitals, made orthogonal by Löwdin's method, and our own script averages over energy, so counts and shares are approximate.", "A shell's centre is the mean energy of the middle 80% of its filled states, over all its element's atoms, and its marks are the means around their 10% and 90% points. Its count includes its share of the bonds, so a formally empty shell has one too.", "What a shell has below the lowest energy that is counted, as in the 2s bands of N, O and F, is left out, so its count can be short.", "Energies are from the valence-band top, and states are counted down to −12 eV, or −17 for Ga 4s. A shell may have gaps between its marks, so its centre is a mean and needn't be a level. Weight in a distant band can pull a mark far out, and the centre too.", "The shares of the highest filled and the lowest empty state are means over any states that are degenerate with them. Those within 0.3 eV can differ, since a flatter band nearby can outweigh that state.", "These states are calculated without spin–orbit coupling, which would split Br 4p.", "The remaining notes are on the crystal's structure and ground state.", "The gap in r²SCAN is typically 20 to 30% too narrow, by our tests."], "caution": "Some of these results are doubtful; see the notes after them.", "structure": {"cell": {"a": 8.551}, "sites": [["Li", "8e", 0.1785, 0.1785, 0.1785], ["Ga", "6c", 0.25, 0.5, 0], ["Si", "6d", 0.25, 0, 0.5], ["O", "24i", 0.0967, 0.3725, 0.6464], ["Br", "2a", 0, 0, 0]], "relaxed_in": "r²SCAN", "starting_structure": "a calculated one from the Materials Project"}, "values": {"filled_shells": {"Ga 4s": {"electrons_per_atom": 0.5, "centre_eV": -6.18, "lower_mark_eV": -7.1, "upper_mark_eV": -3.7}, "Ga 4p": {"electrons_per_atom": 0.8, "centre_eV": -3.79, "lower_mark_eV": -5.5, "upper_mark_eV": -1.8}, "Si 3p": {"electrons_per_atom": 0.9, "centre_eV": -4.0, "lower_mark_eV": -5.6, "upper_mark_eV": -2.1}, "O 2p": {"electrons_per_atom": 5.1, "centre_eV": -2.53, "lower_mark_eV": -5.5, "upper_mark_eV": -0.8}, "Br 4p": {"electrons_per_atom": 5.7, "centre_eV": -0.05, "lower_mark_eV": -0.4, "upper_mark_eV": 0.0}}, "shares_within_0.3_eV_of_the_valence_band_top_percent": {"Br 4p": 88, "O 2p": 8, "the rest": 3}, "shares_within_0.3_eV_of_the_conduction_band_bottom_percent": {"Ga 4s": 19, "O 2p": 7, "Ga 4p": 1, "the rest": 72}, "shares_of_the_highest_filled_state_percent": {"Br 4p": 88, "O 2p": 9, "the rest": 2}, "shares_of_the_lowest_empty_state_percent": {"Ga 4s": 19, "O 2p": 6, "the rest": 76}}, "ground_state": {"method": "r²SCAN", "program": "our DFT code", "energy_above_hull_meV_per_atom": 0, "magnetic_order": "none"}, "notes_on_the_results": {"notes": ["The rest of the states lies in shells that aren't named, such as most elements' outer s, or in no orbital, as between the atoms. At the conduction-band bottom it is so large that the named shells are a poor description. Most metals' empty p shells aren't projected on, so their neighbours' counts and shares take in part of that weight."]}, "run_times": {"this_property": ["Our DFT code, r²SCAN single point with density of states (46 atoms, 3×3×3 k-mesh, 7×7×7 k-mesh for the density of states): 56 s on 16 vCPUs (AMD EPYC)."]}}